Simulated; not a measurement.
{"formula": "CoV2O6", "space_group": "P2_1/c", "property": "relaxed structure and formation energy", "method": {"name": "r²SCAN+U (U = 2.3 eV on Co and 1 eV on V)", "program": "dft", "known_error": "On oxides and halides with a U in our tests, it missed measured formation enthalpies by 0.03 eV per atom and volumes by 1% on average. Its competing phases and elements may have used any of our builds. Put on one zero, their energies agreed within 0.13 meV per atom in nine of ten, but about one magnetic run in fifty ended in another state."}, "notes": ["A learned potential took the relaxation's first steps, and DFT finished it. No distortion of lower symmetry was looked for, except any that an order of spins or orbitals brings, so the crystal may be unstable against one.", "The hull is built from a list of measured and predicted phases of these elements, in the same method. Most of those were relaxed by a learned potential and then loosely by DFT, which in a few left the potential's cell as it was.", "The energies of the metals with a U, and of O₂, F₂ and Cl₂, each have a shift that is fitted to measured formation enthalpies.", "A label such as O1 counts that element's sites, in the structure's order.", "The formation energy is relative to Co's fitted energy, V's fitted energy and O₂'s fitted energy.", "Its gap is called direct or indirect in the zone of the magnetic cell, which is twice as large as the crystal's primitive cell and folds its bands.", "In our tests on oxides, the gap in r²SCAN with a U missed measured ones by 0.5 eV on average, and was about as often too wide as too narrow.", "r²SCAN+U can choose the wrong magnetic order, or give one to a crystal that really has none."], "caution": "Some of these results are doubtful; see the notes after them.", "structure": {"cell": {"a": 4.639, "b": 4.624, "c": 9.756, "beta": 117.61}, "sites": [["Co", "2a", 0, 0, 0], ["V", "4e", 0.3319, 0.0746, 0.3307], ["O", "4e", 0.0093, 0.7135, 0.3172], ["O", "4e", 0.3203, 0.1959, 0.496], ["O", "4e", 0.3776, 0.7037, 0.6784]], "relaxed_in": "r²SCAN+U (U = 2.3 eV on Co and 1 eV on V)", "before_relaxation": {"source": "a guess, made by putting other elements into another crystal's structure, and relaxing or resizing it with learned potentials", "space_group": "P2_1/c", "cell": {"a": 4.6, "b": 4.612, "c": 9.682, "beta": 117.83}, "sites": [["Co", "2a", 0, 0, 0], ["V", "4e", 0.3275, 0.0711, 0.3313], ["O", "4e", 0.0255, 0.7075, 0.3207], ["O", "4e", 0.3118, 0.1881, 0.4979], ["O", "4e", 0.3811, 0.6918, 0.6743]]}}, "values": {"formation_energy_eV_per_atom": -2.094, "energy_above_hull_meV_per_atom": 32, "band_gap_eV": 1.85, "gap_is_direct": false, "least_direct_gap_eV": 1.89, "density_g_per_cm3": 4.6, "volume_Å3_per_atom": 10.3, "magnetic_order": "antiferromagnetic", "kind_of_order_is_decided_in_this_method": true, "net_moment_μB_per_formula_unit": 0.0, "dimensions_of_bonding": 3, "is_polar": false, "nearest_neighbours_Å": {"V–O": 1.7, "Co–O": 2.04}, "neighbours": {"Co": "6 O (2 at 2.04 and 4 at 2.06 Å) [CoO₆ octahedron, angles 81 to 99°]", "V": "6 O (3 at 1.70 to 1.73 and 3 at 2.05 to 2.21 Å) [VO₆ octahedron, uneven bonds, angles 77 to 104°]", "O1": "2 V at 1.70 and 2.21 Å and 1 Co at 2.06 Å", "O2": "2 V at 1.73 and 2.12 Å and 1 Co at 2.06 Å", "O3": "2 V at 1.73 and 2.05 Å and 1 Co at 2.04 Å"}, "shortest_distances_of_other_pairs_Å": {"Co–V": 2.88, "V–V": 3.01}, "lowest_mixture_of_other_formulas": [{"formula": "Co2V2O7", "space_group": "P2_1/c", "share_of_atoms": 0.611, "formation_energy_eV_per_atom": -2.01, "structure_is_from": "the Materials Project"}, {"formula": "V2O5", "space_group": "P4/n", "share_of_atoms": 0.389, "formation_energy_eV_per_atom": -2.296, "structure_is_from": "our own calculations"}], "energy_above_that_mixture_meV_per_atom": 28}, "measured": ["Measured on CoV2O6 (P-1): saturation moment per atom 0.3222 μB (powder, in a saturating field, 2 K, magnetisation isotherm).", "Measured on V2CoO6 (C2): volume 11.12 Å³/atom (diffraction)."], "notes_on_the_results": {"notes": ["Through its 6 O, Co shares edges with 2 V, and corners with 8 V. Through its 6 O, V shares edges with 1 Co and 1 V, and corners with 4 Co and 4 V (V–O–V 133 to 139°).", "The crystal lies 32 meV per atom above another structure of this formula, one from the Materials Project in space group C2/m. That structure has a formation energy of −2.125 eV per atom and 11.1 Å³ per atom, and is listed with 9 atoms in its primitive cell. On its own mesh of k-points, that structure's gap is 2.4 eV in r²SCAN+U (a full calculation may find another magnetic order, and a gap that differs by about 1 eV).", "The V₂O₅ in the mixture lies 11 meV per atom below a measured form, which is in space group Pmmn (COD 2020756).", "Another structure of this formula, a measured one (COD 2002873) in space group P-1, lies 29 meV per atom below the crystal.", "The relaxed crystal is itself among the listed phases, one built by analogy with a form of CoTa₂O₆.", "Occupations of the d shells' natural orbitals, out of 1 for each spin, with U = 2.3 eV on Co and 1 eV on V: Co, majority 1.00, 0.99 × 2, 0.97 × 2 and minority 0.98, 0.97, 0.14, 0.13, 0.04; V, 0.37, 0.36, 0.30, 0.29, 0.26 in both spins.", "The electrons with a U may settle in several states, and this is the lowest that a search found in this cell."]}, "run_times": {"relaxation_and_ground_state": ["The learned potential PET-OMat, first guess at the structure, which DFT may not use (18 atoms): 13 s on 4 vCPUs (AMD EPYC).", "r²SCAN+U single point, 13 runs: from 10 s (18 atoms, 36 k-points, light settings) to 39 s (36 atoms, 18 k-points, spin-polarised, light settings) on 4 vCPUs (AMD EPYC), summing to 4.5 min.", "r²SCAN+U single point, 9 runs: from 8 s (36 atoms, 24 k-points, spin-polarised, light settings) to 30 s (36 atoms, 112 k-points, spin-polarised) on 16 vCPUs, summing to 2.6 min.", "r²SCAN+U search for the lowest filling of the orbitals, 2 runs (spin-polarised, light settings): 30 s (36 atoms, 12 k-points) and 2.8 min (18 atoms, 18 k-points) on 4 vCPUs (AMD EPYC).", "r²SCAN+U relaxation, 3 runs (18 atoms): from 9 s (48 k-points, 9 steps) to 18 s (216 k-points, 5 steps) on 16 vCPUs (AMD EPYC), summing to 45 s.", "r²SCAN+U single point with band energies, 2 runs (36 atoms, 112 k-points, spin-polarised): 30 s (bands at 21 k-points) and 43 s (bands at 69 k-points) on 16 vCPUs (AMD EPYC).", "Together these used 1.8 vCPU-hours."]}}